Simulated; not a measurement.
{"formula": "Sc4Pd2AgAu", "space_group": "R-3m", "property": "optical response and colour of a metal", "method": {"name": "r²SCAN", "program": "dft", "known_error": "In our tests on 21 metals, its reflectance near 633 nm missed the measured one by 4 percentage points in the median, but by 19 to 28 in copper, TiN and AuAl₂, and in an earlier test by 38 in VN."}, "notes": ["The spectrum is that of independent particles, without local fields or spin–orbit coupling. The free electrons' damping isn't calculated, but taken as 0.1 eV. The transitions between bands are smeared by 0.1 eV, and their lifetimes, which would smooth peaks and dips, are left out.", "A reflectance is a flat surface's at normal incidence, and the colour is that of its mirror reflection in daylight. They and ε are means over polarisations. The film is free-standing and has that mean ε, and the sunlight is AM1.5G. The sphere is far smaller than the wavelength, and a value for a range is a mean over photon energy. The dip is the lowest clear local minimum from 390 to 750 nm, and its place is only rough.", "The lowest plasmon is taken as the first energy at which ε₁ rises through zero with an ε₂ under 2, or under 5 if that zero is sharp. The strongest peak of energy loss can lie far higher. Over 8 eV ε₁ often grazes zero, so the plasmon can be many eV wide, and another zero could have counted. Its energy hasn't been tested against measurement."], "structure": {"cell": {"a": 4.73, "c": 23.212}, "sites": [["Sc", "6c", 0, 0, 0.126], ["Sc", "6c", 0, 0, 0.376], ["Pd", "6c", 0, 0, 0.2527], ["Ag", "3a", 0, 0, 0], ["Au", "3b", 0, 0, 0.5]], "relaxed_in": "r²SCAN", "starting_structure": "a calculated one from the Alexandria database"}, "values": {"unscreened_plasma_energy_of_free_electrons_eV": 5.58, "least_unscreened_plasma_energy_over_polarisations_eV": 5.42, "polarisation_of_plasmon_and_onset": "none, as they are those of the mean ε", "lowest_plasmon_eV": 11.66, "interband_onset_eV": null, "reflectance_percent": {"450 nm": 26, "550 nm": 35, "633 nm": 56, "650 nm": 59}, "permittivity_at_633_nm": {"ε1": -4.5, "ε2": 5.4}, "dip_in_reflectance": {"wavelength_nm": 490, "reflectance_percent": 20}, "interband_ε2": {"0.5 eV": 37, "0.75 eV": 15, "1 eV": 8.2, "1.25 eV": 6.6, "1.5 eV": 6.7, "2 eV": 4.8, "3 eV": 7.4, "5 eV": 10}, "plasmonic_quality_−ε1/ε2_at_633_nm": 0.84, "colour_CIELAB": {"L*": 67, "a*": 18, "b*": 18, "C*": 26}, "sunlight_absorbed_by_an_opaque_piece_percent": 39, "daylight_through_a_10_nm_film_percent": 63, "width_of_hyperbolic_range_eV": 0.0, "absorption_of_a_small_sphere_in_water_um2_per_um3": {"400 to 700 nm": 29, "700 to 1350 nm": 7.9}, "mean_interband_ε2_from_800_to_2500_nm": 12}, "ground_state": {"method": "r²SCAN", "program": "dft", "energy_above_hull_meV_per_atom": 23, "magnetic_order": "none"}, "notes_on_the_results": {"notes": ["The free electrons' plasma energy is 5.58 eV (5.7 across c and 5.4 along c). The mean ε₁ first rises through zero at 2.35 eV, but with an ε₂ of 3.9 that is too damped to count as a plasmon. With such a loss a zero counts only if its width is under a fifth of its energy, and this one's width is 0.67 eV. The lowest zero that is sharp, or has little loss, is the plasmon at 11.66 eV.", "Up to 8 eV, the mean ε₂ of the transitions between bands has a local peak of 11 at 4.9 eV. It is already over 1 at 0.3 eV, the lowest energy that is looked at, so no onset is given. A clear window, in which it stays under 1 just above the plasmon, is looked for only where the plasmon lies under 5 eV.", "Between 0.5 and 5 eV, a small sphere of it in water absorbs with its most prominent peak at 2.13 eV, where its cross-section for each volume is 48 μm² per μm³ and ε is −2.5 + 4.5i. The sphere's plasmon needs ε₁ near −3.5 and a small ε₂.", "From 5.31 eV to 5.49 eV, ε₁ is negative for one polarisation and positive for another, and that is the widest of several such stretches. But to count as hyperbolic it has to be larger in size than ε₂ in both, and no such range is 0.05 eV wide. Within that stretch it comes nearest at 5.35 eV, where ε is 0.17 + 9.6i across c and −0.16 + 9.2i along c."]}, "run_times": {"this_property": ["r²SCAN single point with independent-particle optics (8 atoms, 500 k-points, 134 bands, k·p interpolation between the k-points): 1.9 min on 4 vCPUs (AMD EPYC)."]}}